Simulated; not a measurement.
{"formula": "CaCu3Cr2Sb2O12", "space_group": "Pn-3", "property": "effective masses", "method": {"name": "r²SCAN+U without spin–orbit coupling or phonons, as the bare bands' conductivity masses, averaged over each edge's carriers at 300 K", "program": "The DFT code and BoltzTraP2 26.3.1"}, "notes": ["The distance to the next band is the least at one k-point, among the states within 0.1 eV of the edge.", "A density-of-states mass is that of one band with both spins which would hold as many carriers.", "The moments are held in their order, which a real crystal may have lost at 300 K. Another order, even of nearly the same energy, can halve or double a heavy mass.", "These masses can depend strongly on the U, and with the same U two codes differed by a quarter in one of our tests. Real carriers in such a crystal may hop as small polarons, which are left out.", "Coordinates of k are in the reciprocal axes of the conventional cell.", "The remaining notes are on the crystal's structure and ground state.", "r²SCAN binds monovalent Cu in oxides too weakly against divalent Cu and the metal, by about 0.1 eV for each Cu atom in our test against measurement. So it makes Cu₂O unstable against CuO and Cu, though the real one is stable.", "r²SCAN+U can choose the wrong magnetic order, or give one to a crystal that really has none."], "caution": "Some of these results are doubtful; see the notes after them.", "values": {"electron_mass_mₑ": 6.0, "electron_density_of_states_mass_mₑ": 8.6, "effective_density_of_conduction_states_at_300_K_per_cm3": 6.3e+20, "conduction_bottom_at": "near k = (0.33, 0, 0)", "distance_to_the_next_conduction_band_of_its_spin_eV": 0.0, "distance_to_the_conduction_bottom_of_the_other_spin_eV": 1.34, "hole_mass_mₑ": 2.4, "hole_density_of_states_mass_mₑ": 2.9, "effective_density_of_valence_states_at_300_K_per_cm3": 1.2e+20, "valence_top_at": "Γ", "distance_to_the_next_valence_band_of_its_spin_eV": 0.0, "distance_to_the_valence_top_of_the_other_spin_eV": 0.19}, "structure": {"origin_choice": 2, "cell": {"a": 7.458}, "sites": [["Ca", "2a", 0.25, 0.25, 0.25], ["Cu", "6d", 0.25, 0.75, 0.75], ["Cr", "4b", 0, 0, 0], ["Sb", "4c", 0.5, 0.5, 0.5], ["O", "24h", 0.0542, 0.5737, 0.7504]], "relaxed_in": "r²SCAN+U (U = 1 eV on Cr)", "starting_structure": "a calculated one from the Open Quantum Materials Database"}, "ground_state": {"method": "r²SCAN+U", "program": "dft", "energy_above_hull_meV_per_atom": 12, "magnetic_order": "ferrimagnetic"}, "notes_on_the_results": {"notes": ["Three bands of one spin meet at the valence top, to within 5 meV.", "The gap of these bands, 1.45 eV, is well under HSE06's, 3.29, but HSE06 can overstate the gaps of such compounds, so either may be the nearer.", "The remaining notes are on the crystal's structure and ground state.", "The crystal has moments on Cu, which has no U, and in our tests on such compounds the gap in r²SCAN+U was typically a third of HSE06's."], "on_the_method": {"known_error": "We have no test on magnets or on bands as narrow as its electrons', whose masses depend strongly on the functional and the U, and whose real carriers often hop as small polarons."}}, "run_times": {"this_property": ["r²SCAN+U single point with band energies, 8 runs (40 atoms, 5×5×5 k-mesh, spin-polarised): from 16 s (bands at 1 k-point) to 2.1 min (bands at 160 k-points) on 16 vCPUs (AMD EPYC), summing to 10 min.", "BoltzTraP2, band interpolation and Boltzmann transport (40 atoms, 18 bands, 118 irreducible k-points): 7 s on 4 vCPUs (AMD EPYC).", "Together these used 2.8 vCPU-hours."]}}